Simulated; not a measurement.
{"formula": "In6MoO12", "space_group": "R-3", "property": "surface energy and band edges", "of": {"face": "(1 1 -2 0)", "termination": "In, with O at 0.23 Å, O at 0.61 Å, In at 0.87 Å and O at 1.08 Å beneath it as cut"}, "method": {"name": "r²SCAN on a slab, with HSE06 for the band edges that are marked so", "program": "dft", "known_error": "In our tests on ten faces, ionisation energies were on average 0.4 eV off in HSE06 and 0.8 in r²SCAN, and up to 1.1 and 1.7 too low (MgO), and seven faces' affinities 0.3 and 0.4 eV off on average, and up to 0.9 and 1.2; the surface energy is untested."}, "notes": ["The band edges are the crystal's own, and leave out the face's states in the gap.", "The slab is bare and stoichiometric. A learned potential (PET-OMat) chose its cut and starting positions, from which r²SCAN relaxed it, with its middle held. A reconstruction may have been missed.", "The remaining notes are on the crystal's structure and ground state.", "The gap in r²SCAN is typically 20 to 30% too narrow, by our tests."], "structure": {"cell": {"a": 9.508, "c": 8.951}, "sites": [["In", "18f", 0.0336, 0.2497, 0.6445], ["Mo", "3a", 0, 0, 0], ["O", "18f", 0.0172, 0.1768, 0.8814], ["O", "18f", 0.0195, 0.2187, 0.3946]], "relaxed_in": "r²SCAN", "starting_structure": "a calculated one from the Alexandria database", "slab": {"atoms": 95, "thickness_A": 23.8, "surface_cell": {"a": 6.25, "b": 8.11, "gamma": 104.1}}}, "values": {"surface_energy_J_per_m2": 1.11, "ionisation_energy_eV": 6.08, "electron_affinity_eV": 3.36, "ionisation_energy_hse06_eV": 6.73, "electron_affinity_hse06_eV": 3.06, "gap_at_face_eV": 2.53, "empty_surface_states_below_conduction_bottom_eV": 0.19, "tensile_surface_stress_averaged_over_directions_N_per_m": 0.3, "outer_atoms_move_out_from_slab_middle_A": {"In": -0.54}}, "ground_state": {"method": "r²SCAN", "program": "dft", "energy_above_hull_meV_per_atom": 32, "magnetic_order": "none"}, "notes_on_the_results": {"notes": ["The cut breaks 16.3 In–O (2.11 to 2.29 Å) bonds per nm², besides 8.1 In–O (2.81 Å) contacts, for the two new faces together."]}, "run_times": {"this_property": ["The learned potential PET-OMat, first guess at the structure, which DFT may not use (19 atoms): 14 s on 4 vCPUs (AMD EPYC).", "The learned potential PET-OMat, screening and relaxations of candidate slabs, 3 runs (at most 128 atoms): from 2.5 min (1 face) to 6.2 min (14 faces) on 16 vCPUs (AMD EPYC), summing to 12 min.", "r²SCAN relaxation in a fixed cell, 6 runs (cell with vacuum): from 14 s (38 atoms, 9 k-points, 5 steps) to 77 s (95 atoms, 6 k-points, 8 steps) on 16 vCPUs (AMD EPYC), summing to 3.6 min.", "r²SCAN single point, 8 runs (cell with vacuum): from 16 s (76 atoms, 4 k-points) to 52 s (95 atoms, 12 k-points) on 16 vCPUs (AMD EPYC), summing to 3.5 min.", "r²SCAN single point, 4 runs: from 14 s (19 atoms, 4×4×4 k-mesh) to 31 s (38 atoms, 4 k-points, cell with vacuum) on 4 vCPUs (AMD EPYC), summing to 86 s.", "r²SCAN single point with band energies, 3 runs (cell with vacuum): from 49 s (114 atoms, 9 k-points, bands at 6 k-points) to 93 s (95 atoms, 12 k-points, bands at 20 k-points) on 16 vCPUs (AMD EPYC), summing to 3.3 min.", "r²SCAN single point with band energies (19 atoms, 54 k-points, bands at 1 k-point): 16 s on 4 vCPUs (AMD EPYC).", "HSE06 single point with band energies (19 atoms, 54 k-points, bands at 3 k-points): 61 s on 16 vCPUs (Intel Xeon).", "HSE06 single point, 3 runs (4 k-points, cell with vacuum): from 3.2 min (38 atoms) to 16 min (76 atoms) on 16 vCPUs (AMD EPYC), summing to 27 min.", "Together these used 14 vCPU-hours.", "These runs were for 3 cuts of its faces together."]}}